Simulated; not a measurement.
{"formula": "GdVO3", "space_group": "Pnma", "property": "a calculation that gave no result", "of": {"calculation": "a search for hops in a learned potential", "settings": {"ion": "O", "by": "interstitial"}}, "method": {"name": "a search for hops in a learned potential, for the crystal as relaxed in r²SCAN+U (U = 1 eV on V)", "program": "UPET 0.3.1, and the DFT code"}, "notes": ["The remaining notes are on the crystal's structure and ground state.", "In our tests on oxides, the gap in r²SCAN with a U missed measured ones by 0.5 eV on average, and was about as often too wide as too narrow.", "r²SCAN+U can choose the wrong magnetic order, or give one to a crystal that really has none."], "structure": {"cell": {"a": 5.701, "b": 7.59, "c": 5.331}, "sites": [["Gd", "4c", 0.0675, 0.25, 0.4822], ["V", "4a", 0, 0, 0], ["O", "4c", 0.4626, 0.25, 0.6054], ["O", "8d", 0.1918, 0.5531, 0.6988]], "relaxed_in": "r²SCAN+U (U = 1 eV on V)", "starting_structure": "a calculated one from the Materials Project"}, "ground_state": {"method": "r²SCAN+U", "program": "dft", "energy_above_hull_meV_per_atom": 0, "magnetic_order": "ferrimagnetic"}, "notes_on_the_results": {"notes": ["No barrier is given for interstitial O, since the search in the learned potential failed to reach the saddle of a hop that may decide the barrier. So DFT had no sound path to calculate. The search ran in the learned potential PET-OMat, in a supercell of 80 atoms that repeats every 10.7 Å, with the crystal's lattice held. The interstitial and its saddles were then relaxed again in a cell of 320 atoms (15.6 Å), whose energies are given. The potential has no notion of charge. The interstitial can rest in several forms. The lowest turned up only along one of the paths, and is at (0.15, 0.25, 0.12), with 2 V at 1.98 Å and 2 Gd at 2.21 to 2.30 Å. Form A, which is 1.59 eV higher, is at (0.22, 0.14, 0.14), with 1 V at 1.95 Å and 1 O at 1.44 Å. Form B, which is 1.65 eV higher, is at (0.10, 0.25, 0.96), with 2 V at 2.03 Å and 1 O at 1.49 Å. Form C, which is 1.66 eV higher, is at (0.14, 0.70, 0.21), with 1 V at 2.05 Å and 1 O at 1.48 Å. Form D, which is 1.64 eV higher, is at (0.32, 0.03, 0.03), with 1 V at 1.96 Å and 1 O at 1.44 Å. Energies are counted from the interstitial's lowest form. The interstitial's lowest hops are one from form A to form C, in which 2 atoms move together, by 2.97 and 0.89 Å, with its saddle at 1.66 eV; one from form B to form C, in which 2 atoms move together, by 0.89 and 0.86 Å, at 1.67 eV; one from form D to form B, in which 2 atoms move together, by 2.29 and 2.02 Å, at 1.74 eV; one from form B to form C, in which 2 atoms move, but not in step, by 2.29 and 2.18 Å, at 1.76 eV in the smaller cell; one from form C to form C, in which 2 atoms move together, by 2.50 and 0.89 Å, at 1.77 eV in the smaller cell. A saddle that is given only for the smaller cell couldn't be followed into the larger. Of 40 candidate hops, 9 were followed to a saddle, and 1 of those proved to be several hops in a row. As the potential relaxes them, without DFT, the hops that it followed to a saddle cross the crystal along b at 1.76 eV, which is at best an upper limit. That figure doesn't count as a value. As the potential relaxes it, a form of the interstitial has equivalent places 0.7 Å apart, which the search counts as one. No saddle was sought for the step between them, so if the path needs that step, the barrier may be higher. Halfway along, and roughly relaxed by the potential in the smaller cell, one hop whose saddle wasn't reached lies at 0.19 eV (though its saddle is probably over 1.55). The search broke down there, so that is no result. Its band had its highest image at 55.72 eV when given up, which is no result either. Every barrier, place, length and energy here, but the perfect crystal's, comes from structures that the learned potential relaxed and DFT didn't. Fixed settings of the search for hops, unless a run says otherwise: BFGS relaxes the defect's forms to 0.015 eV/Å or for 150 steps, whichever comes first. Each hop is first relaxed halfway along, in up to 5 of the roomiest ways past the atoms in between. Only hops that may bear on a barrier, and a few more, get a band, by one of those ways. Another way gets one only if its middle lies below that band's top, so a lower way can be missed. A band starts with 5 to 9 images between its ends, and has springs of 1 eV/Å² and the improved tangent. FIRE moves it to 0.3 eV/Å or for 25 steps, and then, with its top image climbing and looser limits for the others, to 0.04 eV/Å or for 80 steps. A band that passes a resting place is split there. A top image that hasn't settled is then moved on its own, by BFGS. A hop is given up if its ends relax to other places, if over 0.12 eV/Å is left on its top image, or if an atom jumps over 2.2 Å between images. In a larger cell BFGS relaxes each form and saddle to 0.01 eV/Å or for 110 steps, with a saddle kept from moving along its band. Any band still running 120 minutes into the search is stopped, and so is any relaxation at 180 minutes. Within one search, any second potential only recalculates the energies, with no atom moved, and its figures aren't given here."]}, "run_times": {"this_calculation": ["The learned potential PET-OMat, relaxations and nudged elastic bands for an interstitial's hops, then single points of the smaller cell in MACE-MPA-0 (81 atoms, at least 9 paths, minima and saddles relaxed again with 321 atoms): 1.8 h on 16 vCPUs (AMD EPYC)."]}}